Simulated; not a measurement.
{"material": "amorphous Si₇₄H₂₀N₆ at 2.265 g/cm³", "nominal_atomic_percent": {"H": 20.0, "N": 6.0, "Si": 74.0}, "how_its_cells_were_made": "Learned potentials (NEPs) cooled 6 melts of about 115 atoms (starting temperature 2100 to 2300 K) at 19 to 300 K/ps, at the stated density. Of several coolings of each, the amorphous one of lowest energy was annealed by the learned potential PET-MAD. The amorphous ones were 5 from NEP89 and 1 from the NEP fitted to PBEsol. VASP, in r²SCAN+rVV10 without spin, then relaxed each glass's atoms at 0 K. Springs hindered gas molecules from forming while it was hot. The density is an input. So fast a quench leaves far more dangling bonds than a real film has, and the composition may really crystallise or unmix.", "cell": "Number 2 of 6. One cell's values scatter about the glass's.", "atoms_in_the_cell": {"H": 23, "N": 7, "Si": 86}, "structure": {"method": "A learned potential's quench, last relaxed in r²SCAN+rVV10 by our DFT code.", "cubic_cell_side_angstrom": 12.297, "positions_angstrom": {"H": [[6.83, 0.73, 10.56], [7.09, 2.74, 6.18], [2.72, 2.86, 8.02], [4.69, 2.02, 10.68], [6.53, 10.02, 9.89], [5.45, 1.09, 7.34], [1.43, 10.8, 11.38], [5.25, 12.21, 11.64], [6.32, 7.72, 8.79], [4.48, 8.95, 1.26], [5.23, 7.44, 10.02], [7.95, 3.72, 7.89], [3.81, 0.74, 8.26], [1.85, 5.41, 7.08], [4.32, 5.95, 7.8], [4.88, 11.12, 1.31], [5.2, 10.24, 11.67], [2.61, 3.03, 10.0], [4.5, 9.09, 8.9], [6.25, 2.3, 8.91], [7.97, 1.02, 7.76], [5.33, 4.09, 8.83], [11.99, 2.54, 10.17]], "N": [[9.64, 11.76, 5.62], [1.14, 1.49, 0.67], [8.59, 10.25, 3.48], [8.65, 0.33, 8.06], [2.85, 7.06, 5.36], [10.49, 3.18, 7.99], [8.7, 2.35, 9.91]], "Si": [[4.97, 10.53, 6.22], [9.43, 0.82, 9.55], [4.25, 1.27, 2.51], [2.73, 0.73, 0.76], [4.32, 9.84, 4.11], [8.84, 11.22, 7.08], [8.05, 8.9, 4.48], [11.68, 1.06, 10.17], [10.95, 10.74, 12.15], [6.99, 2.15, 10.19], [0.68, 11.63, 5.31], [1.5, 8.18, 5.41], [8.22, 0.41, 0.87], [11.99, 3.94, 8.55], [1.9, 4.58, 2.24], [8.94, 11.62, 11.22], [11.99, 2.94, 4.69], [1.33, 1.55, 5.55], [10.16, 1.69, 1.11], [5.9, 6.41, 4.53], [4.06, 9.46, 12.22], [10.24, 3.0, 6.27], [8.68, 4.83, 3.34], [10.06, 8.75, 5.74], [9.07, 3.68, 8.87], [5.34, 4.35, 3.81], [8.2, 5.51, 12.14], [7.11, 9.69, 6.47], [3.95, 3.59, 2.17], [7.63, 10.86, 2.19], [2.29, 6.24, 10.3], [7.02, 5.85, 6.54], [3.54, 1.66, 4.85], [0.75, 4.89, 4.17], [5.2, 4.77, 7.52], [9.35, 1.1, 5.16], [2.04, 10.11, 4.19], [1.01, 3.26, 0.53], [11.95, 0.62, 0.12], [8.99, 4.88, 5.62], [2.83, 6.75, 2.03], [3.21, 12.08, 9.22], [2.49, 4.02, 11.1], [5.25, 0.54, 5.97], [7.15, 3.05, 3.21], [0.93, 10.06, 2.12], [7.44, 7.79, 7.82], [6.82, 7.04, 1.02], [6.68, 3.62, 11.94], [4.62, 6.44, 0.57], [0.98, 0.27, 8.78], [9.97, 5.33, 1.51], [11.42, 6.15, 8.09], [0.91, 7.31, 8.85], [1.6, 9.1, 7.59], [7.13, 1.69, 5.1], [2.42, 5.38, 5.7], [10.05, 10.64, 4.34], [6.5, 1.94, 1.28], [10.97, 8.63, 11.08], [3.68, 10.04, 8.12], [10.52, 6.54, 6.03], [0.09, 10.83, 7.46], [7.61, 6.95, 3.2], [11.8, 11.63, 3.27], [9.25, 8.27, 9.4], [1.35, 2.36, 7.73], [4.5, 4.22, 0.02], [0.31, 6.98, 11.39], [11.06, 7.29, 2.23], [7.8, 9.71, 10.62], [5.38, 11.38, 2.69], [9.97, 8.89, 0.93], [10.79, 1.48, 3.3], [11.4, 4.93, 10.71], [0.83, 7.81, 1.31], [12.02, 6.96, 4.37], [4.11, 3.79, 5.68], [4.07, 7.54, 10.94], [10.35, 9.72, 7.86], [2.23, 10.8, 0.35], [7.65, 9.13, 0.56], [3.93, 7.49, 4.06], [4.11, 0.73, 11.18], [9.39, 5.79, 9.94], [11.05, 3.7, 0.35]]}}, "density": {"method": "It's an input.", "g_per_cm3": 2.26}, "pressure": {"method": "The static pressure at that density, in r²SCAN+rVV10 by our DFT code.", "known_error": "It was within 1.5 GPa of VASP's in 19 films. It depends on the quench, and isn't a prediction of a deposited film's stress.", "gpa": 3.2}, "thermal_conductivity": {"method": "Calculated by the harmonic theory of Allen and Feldman, in r²SCAN+rVV10 without spin, by our plane-wave PAW DFT code. That relaxed the cell's atoms again at its volume, to 0.003 eV/Å, and found its force constants by perturbation theory, at 500 eV and the k-point (¼, ¼, ¼). They were interpolated to 4×4×4 wavevectors. The long-ranged forces of the Born charges are left out in this cell, where the filled and empty levels at that k-point, which may be a defect's, lie within 0.5 eV, and the levels there are smeared by 0.05 eV. A mode's diffusivity sums its couplings to the others by the heat flux, and we gave that sum's delta function a Gaussian's standard deviation of 1.2 meV, which is four spacings of the lower half of the modes. The modes have Bose–Einstein statistics, and the structure is frozen at every temperature. Anharmonicity, the long free paths of sound waves, any electrons' heat and a film's interfaces are left out.", "known_error": "It failed its check, and can read far too low. For 17 films of silicon nitride, silicon and carbon at room temperature, it gave a median 0.7 of the measured value, and 0.4 to 1.0 for eight in ten. It told them apart no better than one constant does. Hydrogenated silicon came out at a third of the measured value, and a bulk diamond-like carbon at under a tenth. Three carbon films read 0.8 to 1.5 at room temperature, and 0.4 to 0.9 at 100 K.", "at_300_k_w_per_m_k": 0.631, "along_x_y_and_z_at_300_k_w_per_m_k": [0.577, 0.714, 0.602], "by_temperature_w_per_m_k": {"100 K": 0.378, "150 K": 0.493, "200 K": 0.562, "250 K": 0.604, "300 K": 0.631, "400 K": 0.661, "500 K": 0.677, "600 K": 0.686}}, "run_times": ["r²SCAN+rVV10 relaxation, perturbation theory and Allen–Feldman sums in our DFT code (116 atoms): 1,531 s on 16 vCPUs (AMD EPYC)."]}